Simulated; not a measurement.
{"reaction": "YCp3 → YCp2 + Cp", "what": "Loss of Cp from tris(cyclopentadienyl)yttrium as a radical, in the gas", "ligands": {"Cp": "cyclopentadienyl"}, "about": "Each species is calculated as one uncharged molecule in vacuum, in its lowest form found, whatever its form in a real solid, liquid or vapour. Molecules are chosen to fill series, and some have never been made.", "series": ["Loss of Cp from MCp3 as a radical, in the gas", "Loss of X from YCp2X as a radical, in the gas", "Loss of X from YX3 as a radical, in the gas"], "method": {"program": "The DFT code, in Gaussian basis sets, with all electrons and scalar relativity (X2C).", "structures": "Shapes, conformers and spins were searched with the learned potential OrbMol-v2. The lowest few of each spin were then relaxed in PBE0-D3(BJ), which also gave the harmonic vibrations. That used x2c-TZVPPall on C and H, and the energies' basis on other atoms.", "energies": "Single points on those structures, each with a search for lower electronic states, in x2c-TZVPPall (quadruple zeta from K on) with added diffuse functions, and with no counterpoise correction. Open shells are unrestricted, and so is a singlet where that lowers it. Each species has the spin that is lowest in ωB97M-V, which is the main method. ωB97M(2) is a double hybrid. Its second-order term can fail badly for a partly filled d shell, above all in the first row.", "CCSD(T)": "On restricted Hartree–Fock orbitals, in x2c-TZVPPall, plus MP2's change on going to x2c-QZVPPall with added diffuse functions. Hf to Hg instead have cc-pwCVTZ-PP and cc-pwCVQZ-PP, with core potentials. The valence is correlated, with any shells just under it, and the rest is frozen. It isn't extrapolated to a complete basis.", "thermal_terms": "An ideal gas at 1 bar, of rigid rotors with PBE0-D3(BJ)'s unscaled harmonic vibrations. The entropy of modes under about 100 cm⁻¹ is damped by Grimme's formula. Only one conformer counts, so entropies and free energies of floppy molecules are rough. All the methods share these terms, and the spin–orbit shift.", "charges_and_bond_orders": "Intrinsic charges and spin populations come from the DFT code's own form of intrinsic atomic orbitals, and bond orders are Wiberg–Mayer indices in similar orbitals.", "spin_orbit_coupling": "Its shift is that of self-consistent two-component PBE0, in a triple-zeta basis with spin–orbit core potentials on heavy atoms. A light degenerate radical has its first-order lowering instead, and a free F, Cl or Br atom has its hydride's shift plus that lowering (an atom's from the DFT code's built-in PBE atom)."}, "check_against_measurements": "This reaction counts as unchecked, as the check had too few cases like it. On 30 measured transition metals' bond enthalpies (nearly all to F, Cl or methyl, and none of them to Zr or Hf), ωB97M-V is off by a mean of 18 kJ/mol (4.8%), and passes the marks that were set beforehand.", "check_of_the_search": "Of 139 random reactions that were searched again, with 2.5 times the effort and other random starts, 0 of 263 species and 2 of 32 saddles came out over 4 kJ/mol lower. The largest fall in a barrier was 41 kJ/mol (13%). The reaction enthalpies moved by a mean of 0.1 kJ/mol (0.04%). That leaves out 1 whose repeat hadn't ended.", "doubts": ["Some of these results are doubtful; see the notes after them."], "products_less_reactants": {"enthalpy_at_298_K_kJ_per_mol": {"ωB97M-V": 410.6, "PBE0-D3(BJ)": 388.2, "r²SCAN-D4": 382.6, "ωB97M(2)": 405.1, "CCSD(T)": 407.4}, "agreement": "The 5 values agree on its sign. They span 28 kJ/mol, or 7% of ωB97M-V's.", "its_parts_kJ_per_mol": {"ωB97M-V electronic energy": 424.1, "spin–orbit shift": 0.0, "PBE0-D3(BJ) zero-point energy": -16.8, "heating to 298 K": 3.2}, "PBE0-D3(BJ)_entropy_at_298_K_J_per_mol_K": 227, "ωB97M-V_Gibbs_energy_at_1_bar_kJ_per_mol": {"298 K": 343, "500 K": 297, "700 K": 253}, "D3(BJ)_dispersion's_part_of_PBE0's_value_kJ_per_mol": 26.3}, "the_broken_bond_in_PBE0-D3(BJ)": {"ligand": "Cp", "binds": "by 5 of its 5 possible donor atoms", "distances_Å": {"Y–C": [2.656, 2.656, 2.673, 2.674, 2.71]}, "sum_of_those_bonds'_orders": 0.99, "ligand's_intrinsic_charge_e": -0.42, "ligand's_Bader_charge_e": -0.65, "electronic_energy_to_part_the_unrelaxed_fragments_kJ_per_mol": 436, "their_relaxation_afterwards_kJ_per_mol": {"the rest": -19, "the ligand": -15}}, "ceilings_on_the_rate": {"method": "A rough ceiling, as no path was searched: the equilibrium constant, times the rate at which the two products would rejoin if every collision of hard spheres 5 Å across did so, and at most kT/h. A barrier to rejoining, a change of spin or the need to line up makes the real rate lower, perhaps by powers of ten. It's the forward rate alone, in the high-pressure limit, so a small molecule at a reactor's pressure can be far slower, and a surface far faster. The rates aren't checked against measurements, and an error of 10 kJ/mol changes one 8-fold at 300 °C. The methods share their entropies, whose error can be tenfold too, and isn't in the spread.", "200 °C": {"log10_of_the_rate_per_s": {"PBE0-D3(BJ)": -21.3, "r²SCAN-D4": -20.7, "ωB97M(2)": -23.2, "CCSD(T)": -23.4}, "spread_across_methods_in_powers_of_ten": 3.1, "in_ωB97M-V": {"set_by": "the products' parting", "ΔH_kJ_per_mol": 410, "log10_of_the_prefactor_of_exp(−ΔH/RT)_per_s": 21.5}}, "300 °C": {"log10_of_the_rate_per_s": {"PBE0-D3(BJ)": -13.9, "r²SCAN-D4": -13.4, "ωB97M(2)": -15.4, "CCSD(T)": -15.6}, "spread_across_methods_in_powers_of_ten": 2.5, "in_ωB97M-V": {"set_by": "the products' parting", "ΔH_kJ_per_mol": 409, "log10_of_the_prefactor_of_exp(−ΔH/RT)_per_s": 21.3}}, "400 °C": {"log10_of_the_rate_per_s": {"PBE0-D3(BJ)": -8.7, "r²SCAN-D4": -8.2, "ωB97M(2)": -10.0, "CCSD(T)": -10.2}, "spread_across_methods_in_powers_of_ten": 2.2, "in_ωB97M-V": {"set_by": "the products' parting", "ΔH_kJ_per_mol": 408, "log10_of_the_prefactor_of_exp(−ΔH/RT)_per_s": 21.2}}}, "species": [{"species": "YCp3", "name": "tris(cyclopentadienyl)yttrium", "formula": "C15H15Y", "spin": "singlet", "starts_relaxed": {"by the learned potential": 32, "by DFT, until clearly higher": 1}, "in_PBE0-D3(BJ)": {"bonds_to_the_centre": [{"ligand": "Cp", "count": 3, "binds": "by 5 of its 5 possible donor atoms", "distances_Å": {"Y–C": [2.656, 2.656, 2.673, 2.674, 2.71]}, "sum_of_those_bonds'_orders": 0.99, "ligand's_intrinsic_charge_e": -0.42}], "angles_degrees": {"Cp–Y–Cp": [120]}, "centre's_charge_e": {"intrinsic": 1.26, "Bader": 1.95}, "dipole_moment_D": 0.0, "highest_filled_level_eV": -5.59, "orbital_gap_eV": 4.24, "zero_point_energy_kJ_per_mol": 661.1, "entropy_at_298_K_J_per_mol_K": 484, "strongest_harmonic_infrared_bands_[cm⁻¹,km/mol]": [[229, 22], [281, 79], [793, 476], [804, 174], [1041, 89]], "atoms_Å": "Y 0.000 0.000 0.000; C 0.052 1.535 2.188; C -0.805 2.228 1.315; C -0.048 2.664 0.214; C 1.295 2.279 0.428; C 1.357 1.582 1.646; H -0.228 1.089 3.132; H -1.864 2.375 1.453; H -0.419 3.237 -0.625; H 2.125 2.491 -0.228; H 2.243 1.162 2.096; C -2.144 -0.526 -1.505; C -2.591 0.342 -0.482; C -2.529 -0.355 0.735; C -2.044 -1.657 0.468; C -1.835 -1.766 -0.918; H -2.096 -0.293 -2.560; H -2.926 1.358 -0.619; H -2.809 0.028 1.704; H -1.906 -2.444 1.195; H -1.474 -2.639 -1.436; C 1.263 -2.271 -0.556; C 2.141 -1.571 0.303; C 2.639 -0.459 -0.398; C 2.040 -0.441 -1.670; C 1.200 -1.574 -1.773; H 0.740 -3.185 -0.316; H 2.419 -1.867 1.305; H 3.338 0.268 -0.017; H 2.227 0.284 -2.449; H 0.621 -1.854 -2.639"}}, {"species": "YCp2", "name": "bis(cyclopentadienyl)yttrium", "formula": "C10H10Y", "spin": "doublet", "⟨S²⟩_in_ωB97M-V": 0.751, "starts_relaxed": {"by the learned potential": 32, "by DFT, until clearly higher": 3}, "in_PBE0-D3(BJ)": {"bonds_to_the_centre": [{"ligand": "Cp", "count": 2, "binds": "by 5 of its 5 possible donor atoms", "distances_Å": {"Y–C": [2.611, 2.612, 2.614, 2.622, 2.627]}, "sum_of_those_bonds'_orders": 1.11, "ligand's_intrinsic_charge_e": -0.4}], "angles_degrees": {"Cp–Y–Cp": [136]}, "centre's_charge_e": {"intrinsic": 0.79, "Bader": 1.38}, "centre's_intrinsic_spin_population": 0.97, "dipole_moment_D": 0.14, "highest_filled_level_eV": -3.43, "orbital_gap_eV": 1.95, "zero_point_energy_kJ_per_mol": 439.0, "entropy_at_298_K_J_per_mol_K": 425, "strongest_harmonic_infrared_bands_[cm⁻¹,km/mol]": [[788, 168], [795, 180], [851, 52], [1038, 49], [3229, 101]], "atoms_Å": "Y 0.000 0.000 0.000; C 0.299 0.209 -2.585; C 0.656 -1.117 -2.268; C 1.850 -1.074 -1.516; C 2.226 0.276 -1.367; C 1.263 1.071 -2.023; H -0.562 0.514 -3.163; H 0.127 -2.008 -2.573; H 2.388 -1.929 -1.133; H 3.102 0.641 -0.851; H 1.276 2.148 -2.100; C -2.515 0.608 -0.362; C -2.476 -0.087 0.864; C -1.775 0.711 1.792; C -1.385 1.902 1.142; C -1.846 1.837 -0.189; H -2.990 0.266 -1.269; H -2.919 -1.052 1.060; H -1.582 0.462 2.825; H -0.852 2.728 1.589; H -1.716 2.599 -0.943"}}, {"species": "Cp", "name": "cyclopentadienyl radical", "formula": "C5H5", "smiles": "[CH]1C=CC=C1", "spin": "doublet", "⟨S²⟩_in_ωB97M-V": 0.767}], "notes_on_the_results": {"doubts": ["The DFT code warned of YCp2 in CCSD(T) (large singles), so that method's value is less sure."]}, "run_times": ["search over shapes, conformers and spins, with the learned potential OrbMol-v2, 3 runs (10 to 31 atoms): 20 to 193 s each on 4 vCPUs (AMD EPYC).", "PBE0-D3(BJ) relaxations and vibrations, in the DFT code (31 atoms): 228 s on 16 vCPUs (AMD EPYC).", "single points in four functionals, with PBE0's charges and bond orders, in the DFT code (31 atoms): 197 s on 16 vCPUs (AMD EPYC).", "PBE0-D3(BJ) relaxations and vibrations, in the DFT code (21 atoms): 814 s on 8 vCPUs (AMD EPYC).", "single points in four functionals, with PBE0's charges and bond orders, in the DFT code (21 atoms): 491 s on 8 vCPUs (AMD EPYC).", "PBE0-D3(BJ) relaxations and vibrations, in the DFT code (10 atoms): 28 s on 4 vCPUs (AMD EPYC).", "single points in four functionals, with PBE0's charges and bond orders, in the DFT code (10 atoms): 54 s on 4 vCPUs (AMD EPYC).", "PBE0 single points without and with spin–orbit coupling, in the DFT code (31 atoms): 23 s on 16 vCPUs (AMD EPYC).", "CCSD(T) in a triple-zeta basis, and MP2 in a quadruple-zeta one, in the DFT code, 2 runs (21 to 31 atoms): 110 to 146 s each on one H200.", "PBE0 single points without and with spin–orbit coupling, in the DFT code (21 atoms): 301 s on 8 vCPUs (AMD EPYC).", "PBE0 single points without and with spin–orbit coupling, in the DFT code (10 atoms): 14 s on 4 vCPUs (AMD EPYC).", "CCSD(T) in a triple-zeta basis, and MP2 in a quadruple-zeta one, in the DFT code (10 atoms): 66 s on 8 vCPUs (AMD EPYC).", "PBE0-D3(BJ) single points of the two unrelaxed fragments, in the DFT code (21 atoms): 18 s on 8 vCPUs (AMD EPYC)."]}